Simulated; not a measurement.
{"formula": "CdIn2O4", "space_group": "Fd-3m", "property": "a U for most anions' p and metals' d shells, and the gap", "method": {"name": "ACBN0, starting from the crystal as relaxed in r²SCAN", "program": "Octopus 16.4; Quantum ESPRESSO 7.5", "run_in": "PBEsol+U by ACBN0", "as_run": ["Octopus calculated a U, less its J, for each shell below, from its own orbitals and occupations by ACBN0, self-consistently in PBEsol, without spin or spin–orbit coupling and with no atom moved."], "by_quantity": ["band gap: PBEsol with ACBN0's U's"], "in_general": "ACBN0 gives most anions' p shells and most metals' filled or filling d shells a U, from their Hartree–Fock energy, self-consistently in PBEsol without spin–orbit coupling. Its orbitals aren't orthogonalised, which can change gaps by 1 eV. A magnet starts from its ground state's order, and its orbitals' states aren't searched. On 67 crystals, four magnetic, our tests missed measured gaps by 0.5 eV on average, and by up to 2.4. Octopus calculates the U's and the bands, and Quantum ESPRESSO checks the gap with the same U's. Our own scripts read the gaps from them.", "caveats": ["It is calculated as a normal spinel, with all the Cd on the tetrahedral sites. Real samples can be partly inverted."]}, "notes": ["Octopus calculated a U, less its J, for each shell below, from its own orbitals and occupations by ACBN0, self-consistently in PBEsol, without spin or spin–orbit coupling and with no atom moved.", "Hubbard U: Cd 4d 9.56, In 4d 14.19 and O 2p 7.77 eV. No other shell gets one. A state counts towards a U by its share on that shell, so the U is smaller, often by half, where the shell's band mixes with another.", "The band edges were sought on the k-mesh, and at the ground state's own edges and nearest valleys."], "values": {"band_gap_by_ACBN0_in_eV": 3.45, "mean_U_of_the_most_electronegative_anion's_p_shell_by_ACBN0_in_eV": 7.8}, "structure": {"origin_choice": 2, "cell": {"a": 9.201}, "sites": [["Cd", "8a", 0.125, 0.125, 0.125], ["In", "16d", 0.5, 0.5, 0.5], ["O", "32e", 0.2631, 0.2631, 0.2631]], "relaxed_in": "r²SCAN", "starting_structure": "a measured one from the Crystallography Open Database"}, "notes_on_the_results": {"notes": ["Band gap: those U's give 3.45 eV (Quantum ESPRESSO, which checks it, gives 3.49 eV). It is indirect, and the least direct one is 3.56 eV. In plain PBEsol, on the same structure, the gap is 0.95 eV."]}, "run_times": {"this_calculation": ["Octopus, PBEsol ACBN0 self-consistent DFT+U ground state with a second run without U (14 atoms, 2×2×2 k-mesh, 38×38×38 real-space grid): 13 min on 16 vCPUs (AMD EPYC)."]}}